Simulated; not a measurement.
{"formula": "Ce4PaO10", "space_group": "I4/m", "property": "magnetic ground state among collinear orders", "method": {"name": "r²SCAN", "program": "dft", "known_error": "On compounds of Ce, Yb and the actinides in our tests, it told rightly whether a magnet has a net moment or is an antiferromagnet in 29 of 41, and gave moments to 30 of 43 that have no magnetic order. Its competing phases and elements may have used any of our builds. Put on one zero, their energies agreed within 0.13 meV per atom in nine of ten, but about one magnetic run in fifty ended in another state."}, "notes": ["The moments are spins alone, and a site's is that within a sphere whose radius is about 0.4 of its atom's shortest bond.", "The values with spin–orbit coupling rest on a further run, with no atom moved and the spins started along c. All the others leave it out.", "The polarisation is averaged over about 0.1 eV.", "Few compounds of Pa have been made, so a missing competing phase is likelier than usual.", "r²SCAN leaves the 4f electron of trivalent Ce at the Fermi level, which can make an insulator a metal. A partly filled 4f shell has several states in r²SCAN, and a calculation can end in one that is up to 0.1 eV per atom above the lowest.", "Without a U, r²SCAN can turn an insulating oxide or halide with moments into a metal.", "r²SCAN can give a metal moments that are too large, or that the real one lacks, and can choose the wrong order."], "caution": "Some of these results are doubtful; see the notes after them.", "values": {"magnetic_order": "ferromagnetic", "kind_of_order_is_decided_in_this_method": false, "net_moment_μB_per_formula_unit": 1.0, "magnetisation_T": 0.058, "site_moments_μB": {"Ce": 0.26}, "spin_polarisation_at_fermi_level_percent": 100, "whole_band_gap_of_the_insulating_spin_eV": 2.81, "with_spin_orbit": {"sizes_of_spin_moments_μB": {"Ce": 0.23}, "net_spin_moment_μB_per_formula_unit": 0.88}, "without_it_on_the_same_k_points": {"sizes_of_spin_moments_μB": {"Ce": 0.26}, "net_spin_moment_μB_per_formula_unit": 1.0}, "list_of_orders": [{"order": "parallel spins", "energy_meV_per_magnetic_atom": 0}, {"order": "spins opposed in 55% of the Ce–Ce pairs at 3.84 Å, 5/8 at 3.87 Å and half at 5.46 Å", "energy_meV_per_magnetic_atom": 2.6}, {"order": "spins opposed in 4/5 of the Ce–Ce pairs at 3.84 Å, half at 3.87 Å and 2/5 at 5.46 Å", "energy_meV_per_magnetic_atom": 4.7}, {"order": "spins opposed in 4/5 of the Ce–Ce pairs at 3.84 Å, half at 3.87 Å and none at 5.46 Å", "energy_meV_per_magnetic_atom": 6.3}]}, "structure": {"cell": {"a": 8.617, "c": 5.453}, "sites": [["Ce", "8h", 0.1989, 0.401, 0], ["Pa", "2a", 0, 0, 0], ["O", "4d", 0, 0.5, 0.25], ["O", "16i", 0.0985, 0.1943, 0.2435]], "relaxed_in": "r²SCAN", "starting_structure": "a calculated one from the Alexandria database"}, "ground_state": {"method": "r²SCAN", "program": "dft", "energy_above_hull_meV_per_atom": 0}, "notes_on_the_results": {"notes": ["By their coarse meshes of k-points, the list's energies can be several meV off.", "The magnetic order is undecided, since the lowest states are too close to rank with confidence. One of them has opposed spins and no net moment, and the values are for another.", "This is the lowest state found from nine collinear starts. The list's distances and energies, per Ce, are from rougher runs with fewer k-points, on the structure relaxed from parallel spins. With the full k-points, and relaxed only where that promised a gain, the best other state of short period (spins opposed in 4/5 of the pairs at 3.84 Å, half at 3.87 Å and 2/5 at 5.46 Å) lies 4.7 meV per Ce higher. An order that turns over less often, as with two layers up and two down, or unevenly, as with one spin in four, lies closer to parallel spins, at +2.1 meV per Ce with the full k-points, but isn't counted as the best other state. The list leaves out further states, from +7.1 up.", "The ground state's Fermi level lies about 0.1 eV above a gap of about 2.3 eV, with 1 electron between them for every 15 atoms. It is a half-metal, with its gap in the minority spin."]}}